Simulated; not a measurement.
{"formula": "CrMn2SnN", "space_group": "P4/mmm", "property": "magnetic ground state among collinear orders", "method": {"name": "r²SCAN", "program": "dft", "known_error": "On metals of V to Ni other than oxides and halides in our tests, it told rightly whether a magnet has a net moment or is an antiferromagnet in 82 of 96, made strong magnets' net moments 14% too large on average, and gave moments to 13 of 22 that have no magnetic order. Its competing phases and elements may have used any of our builds. Put on one zero, their energies agreed within 0.13 meV per atom in nine of ten, but about one magnetic run in fifty ended in another state."}, "notes": ["The moments are spins alone, and a site's is that within a sphere whose radius is about 0.4 of its atom's shortest bond.", "The values with spin–orbit coupling rest on a further run, with no atom moved and the spins started along c. All the others leave it out.", "Plain r²SCAN's moments in the antiferromagnetic metals that we tested were about right where the measured ones are large, but 1 to 2 μB too high where those are about 2 μB or less. Plain r²SCAN also gives moments, small or large, to many metals that have no magnetic order.", "r²SCAN's large moments on Mn made several metals' volumes over 5% too large in our tests."], "caution": "Some of these results are doubtful; see the notes after them.", "values": {"magnetic_order": "antiferromagnetic", "kind_of_order_is_decided_in_this_method": true, "net_moment_μB_per_formula_unit": 0.0, "site_moments_μB": {"Cr": [2.64, -2.64], "Mn": [3.33, -3.33], "Sn": [0.03, -0.03]}, "with_spin_orbit": {"sizes_of_spin_moments_μB": {"Cr": 2.64, "Mn": 3.34}}, "without_it_on_the_same_k_points": {"sizes_of_spin_moments_μB": {"Cr": 2.64, "Mn": 3.34}}, "list_of_orders": [{"order": "the ground state's order (spins opposed in all of the Mn–Mn pairs at 2.91 Å, half of the Cr–Mn pairs at 2.91 Å, none of the bridged Mn–Mn pairs at 4.11 Å, half of the other Mn–Mn pairs at 4.12 Å and all of the bridged Cr–Cr pairs at 4.12 Å)", "energy_meV_per_magnetic_atom": -57}, {"order": "spins opposed in all of the Mn–Mn pairs at 2.91 Å, half of the Cr–Mn pairs at 2.91 Å, none of the bridged Mn–Mn pairs at 4.11 Å, none of the other Mn–Mn pairs at 4.12 Å and none of the bridged Cr–Cr pairs at 4.12 Å", "energy_meV_per_magnetic_atom": -12.7}, {"order": "Cr opposed to Mn (spins opposed in none of the Mn–Mn pairs at 2.91 Å, all of the Cr–Mn pairs at 2.91 Å, none of the bridged Mn–Mn pairs at 4.11 Å, none of the other Mn–Mn pairs at 4.12 Å and none of the bridged Cr–Cr pairs at 4.12 Å)", "energy_meV_per_magnetic_atom": 0}, {"order": "spins opposed in half of the Mn–Mn pairs at 2.91 Å, half of the Cr–Mn pairs at 2.91 Å, all of the bridged Mn–Mn pairs at 4.11 Å, all of the other Mn–Mn pairs at 4.12 Å and all of the bridged Cr–Cr pairs at 4.12 Å", "energy_meV_per_magnetic_atom": 8.1}]}, "structure": {"cell": {"a": 4.098, "c": 4.136}, "sites": [["Cr", "1a", 0, 0, 0], ["Mn", "2e", 0, 0.5, 0.5], ["Sn", "1c", 0.5, 0.5, 0], ["N", "1b", 0, 0, 0.5]], "relaxed_in": "r²SCAN", "starting_structure": "a calculated one from the Alexandria database"}, "ground_state": {"method": "r²SCAN", "program": "dft", "energy_above_hull_meV_per_atom": 52}, "notes_on_the_results": {"notes": ["By their coarse meshes of k-points, the list's energies can be several meV off.", "Spins are opposed in all of the Mn–Mn pairs at 2.90 Å and in half of the Cr–Mn pairs at 2.91 Å. The pairs that N bridges at over 140° are Mn–N–Mn at 4.10 Å (180°), all parallel; and Cr–N–Cr at 4.14 Å (180°), all opposed.", "This is the lowest state found from nine collinear starts. The list's distances and energies, per Cr or Mn atom, are from rougher runs with fewer k-points, on the structure relaxed from parallel spins. With the two compared states relaxed and with the full k-points, this state lies 64 meV per Cr or Mn atom below the state that parallel spins led to. Some spins of a parallel start turned over by themselves, so there is no relaxed parallel state to compare with. The list leaves out further states, from +28 up.", "In its magnetic order, a distortion shifts atoms by up to 0.07 Å, which is averaged out in the structure that is given."]}}